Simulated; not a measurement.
{"material": "amorphous SiO₂/largely crystalline HfO₂ with an oxide layer of 50% Gd and 50% La, at 10.9×10¹⁴ cations/cm²", "family": "thinner and thicker dipole layers between amorphous silica and largely crystalline hafnia", "design": {"dopant": "Gd", "codopant": "La", "share": 50, "cations": 12}, "added_cations_1e14_per_cm2": {"Gd": 5.44, "La": 5.44}, "method": "Learned potentials made this structure. NEP89 quenched the two films, and PET-MAD relaxed them, and then, with every mass set to 25 u, melted the middle of the stack at 5000 K, held it at 3200 K for 4.5 ps, cooled it to 1400 K in 9 ps and then to 100 K, and relaxed it. r²SCAN in VASP at 420 eV (PAW, Γ point, dipole correction) then relaxed it for up to 12 steps, towards 0.12 eV/Å. Atoms tagged 0 stayed where the potentials put them, and those tagged 2 moved as one body. A threshold shift is the vacuum step of a blank, which is the same stack with a layer of HfO₂, less this stack's. The learned potential is poor for open 4f shells, so it melted Y in place of Gd, and only the DFT relaxation tells the two apart. There Gd is trivalent, with its 4f electrons held in the core, so their levels are left out of the gap. Our DFT code has no PAW file of Eu, Gd or Yb with 4f in the core, so VASP calculated these cells. The undoped ones are our DFT code's. The blank's layer has as many cations as this one. What HSE06 adds to the blank is taken from a blank with eight. No cell was tested for whether bonds still join the silica to the hafnia.", "check_against_measurements": "At this dose the method failed its check. With La, Al and Y, mean shifts from the blank were 0.37 V off, where predicting no shift gives 0.29, though the three came out in the measured order. From the stack with no layer, which wasn't the check's zero, they were 0.20 V off. The measured values were interpolated or scaled from other doses, and the other elements and quantities are unchecked at this one. Measured with Gd alone, in other stacks: about −0.35 V from a cap of unknown dose, though +0.11 V without the gate's silicon overlayer (Caraveo-Frescas et al., Applied Physics Letters, 2012). Measured with La alone, in other stacks: −55 mV for each 10¹⁴/cm² (Suarez-Segovia et al., IEEE Electron Device Letters), and −0.35 V from a cap of unknown dose (Sato et al., VLSI Symposium 2008).", "limits": "There is no silicon channel, gate metal or fixed charge, and the layer was put at the interface by hand. The potentials have no explicit long-range electrostatics. PET-MAD's energies favour large dipoles more than r²SCAN's do, so it probably exaggerates differences between layers. The slab's free faces can set its gap. The melt's height is fixed by an assumed volume for each oxide, which the added thickness mostly repeats.", "note": "This is one small glass. Its step scatters from glass to glass by 0.6 to 1.2 V, depending on the layer, so only the mean of many is a prediction. A state's shares are of its weight inside VASP's PAW spheres, and another division would give other shares.", "zero_of_the_shifts": "The blank only adds HfO₂ to HfO₂, which should shift nothing, yet its vacuum step lies 0.41 ± 0.05 V from that of the stack with no layer, for an unknown cause. So the zero of these shifts is unsure by about that much, and those from the blank were mostly more negative than the measured ones.", "threshold_shift_of_all_cells_V": {"mean": -0.717, "standard_error": 0.077, "cells": 127, "mean_from_the_stack_with_no_layer": -0.307}, "r2SCAN": {"vacuum_step_hafnia_less_silica_eV": -1.937, "slab_gap_eV": 3.697, "highest_filled_state_shares": {"Si": 0.0, "O": 0.92, "Hf": 0.0, "La": 0.04, "Gd": 0.04}, "lowest_empty_state_shares": {"Si": 0.0, "O": 0.15, "Hf": 0.85, "La": 0.0, "Gd": 0.0}, "threshold_shift_V": 0.25, "largest_force_left_eV_per_angstrom": 0.311, "dopants": {"Gd": {"effective_coordination_number": 5.42, "oxygen_bond_angstrom": 2.285, "share_of_its_oxygens_on_Si": 0.45, "share_of_its_oxygens_on_Hf": 0.48}, "La": {"effective_coordination_number": 4.76, "oxygen_bond_angstrom": 2.384, "share_of_its_oxygens_on_Si": 0.33, "share_of_its_oxygens_on_Hf": 0.63}}, "Si_O_Si_bridges": 40, "oxygens_on_one_Si": 16, "O_O_bonds": 0}, "structure_from_the_learned_potentials": {"cell_angstrom": [10.5, 10.5, 31.0], "elements": "Si O Si O O O O O O Si O O O O Si Si O Si O Si O O O O Si O Si Si O O Si O O Si Si Si O O O Si O Si O O O Si Si Si Si O O O O O O O O O O O Si Si O O Si O O Si O O O O Hf O O O O O O O O O O O Hf Hf Hf O Hf O O O O O Hf Hf O O Hf O Hf O O O Hf O O O O Hf Hf O O Hf O O O O Hf Hf O O Hf Hf O O Hf O O Hf O O O Hf Hf O O O Hf O Hf O Hf O O O La Gd Gd O O La O La La O O O O O La O O O Gd O O Gd O Gd O O Gd La", "tags": "111010101100101011100001100001100000100110101101111001101110001000011100111121222112111212221112212122221211222122212111211211122111122112212222111111111111111111111111111111", "positions_angstrom": [[5.503, 6.498, 16.369], [10.188, 0.818, 9.923], [1.102, 7.004, 13.495], [9.895, 1.526, 6.277], [3.644, 2.405, 12.644], [2.95, 8.216, 5.554], [7.376, 8.057, 12.896], [3.954, 6.67, 8.979], [8.419, 2.881, 10.394], [8.902, 1.382, 10.691], [7.539, 0.433, 5.508], [5.524, 9.154, 5.479], [1.211, 2.508, 13.477], [8.316, 4.594, 7.92], [6.826, 9.342, 16.9], [4.426, 3.384, 8.802], [5.281, 4.558, 12.466], [6.955, 5.296, 8.631], [1.471, 2.122, 10.894], [0.412, 2.685, 6.82], [1.203, 8.597, 7.466], [1.874, 0.763, 8.444], [1.94, 2.366, 6.403], [9.386, 7.638, 16.866], [0.283, 6.446, 10.464], [10.326, 4.081, 6.255], [7.068, 9.426, 5.95], [8.041, 10.284, 8.549], [0.317, 2.795, 8.448], [5.551, 8.294, 10.18], [0.805, 1.422, 12.251], [9.375, 7.399, 7.5], [2.1, 6.208, 7.049], [9.219, 7.242, 5.882], [4.06, 9.236, 6.209], [2.875, 1.327, 7.254], [9.772, 5.202, 10.318], [3.12, 4.274, 8.474], [8.546, 5.795, 5.557], [8.478, 4.444, 10.93], [5.997, 6.332, 14.835], [1.636, 7.568, 6.276], [6.245, 5.563, 17.424], [5.764, 4.244, 8.449], [7.255, 5.303, 10.244], [4.991, 3.036, 11.94], [8.265, 1.59, 6.385], [5.129, 7.761, 8.738], [2.83, 2.508, 14.017], [4.629, 2.947, 10.349], [7.845, 0.156, 10.21], [0.289, 7.352, 5.35], [3.415, 0.221, 6.21], [0.529, 3.738, 16.21], [6.384, 6.763, 8.146], [9.588, 9.929, 8.214], [8.456, 4.443, 12.528], [1.378, 0.024, 12.69], [10.447, 7.968, 14.161], [7.849, 1.303, 7.964], [10.303, 8.498, 8.263], [2.657, 5.803, 8.523], [1.607, 5.967, 9.703], [7.112, 9.356, 7.582], [8.732, 4.411, 6.376], [4.313, 8.902, 7.76], [8.168, 8.371, 5.348], [0.938, 1.665, 9.419], [0.501, 6.608, 12.035], [10.384, 7.885, 9.775], [4.19, 2.051, 7.9], [7.878, 3.098, 5.884], [2.314, 7.171, 21.459], [9.417, 0.44, 20.028], [0.474, 2.95, 20.833], [2.753, 3.618, 17.702], [0.658, 4.305, 25.651], [0.653, 0.632, 22.025], [4.159, 4.306, 25.651], [0.659, 9.554, 25.651], [9.411, 1.896, 23.642], [4.096, 0.924, 21.904], [9.696, 1.013, 16.911], [7.659, 9.553, 25.651], [7.451, 9.905, 20.275], [2.267, 2.179, 21.534], [6.062, 7.084, 21.521], [4.16, 9.554, 25.651], [10.429, 7.231, 18.4], [5.91, 9.871, 23.831], [5.908, 1.898, 23.642], [9.41, 9.871, 23.831], [1.355, 6.372, 17.407], [5.665, 3.262, 19.345], [7.831, 1.912, 16.545], [2.408, 8.404, 25.222], [4.156, 7.114, 25.589], [2.229, 9.139, 15.814], [9.41, 3.154, 25.224], [7.743, 3.092, 21.026], [4.16, 5.739, 24.121], [7.661, 4.304, 25.652], [7.662, 7.112, 25.592], [4.161, 1.864, 25.598], [9.375, 6.729, 21.474], [2.409, 4.623, 23.833], [9.313, 5.945, 19.576], [2.532, 9.144, 21.089], [9.41, 4.618, 23.829], [5.91, 3.154, 25.225], [9.41, 8.403, 25.222], [2.217, 0.993, 19.866], [0.659, 7.112, 25.595], [4.161, 0.492, 24.126], [2.404, 7.15, 23.638], [4.112, 6.312, 21.947], [0.66, 1.863, 25.597], [5.011, 9.414, 13.183], [9.298, 1.923, 21.522], [2.123, 4.94, 16.136], [2.411, 1.901, 23.643], [8.348, 2.334, 14.724], [4.106, 10.188, 20.241], [2.409, 3.156, 25.226], [5.637, 8.161, 16.792], [2.764, 6.911, 19.568], [0.78, 9.988, 20.248], [5.911, 4.621, 23.833], [5.91, 7.147, 23.639], [5.764, 2.387, 21.153], [7.659, 5.815, 22.045], [5.532, 8.857, 20.71], [5.952, 6.002, 19.961], [7.661, 0.489, 24.124], [0.659, 5.741, 24.122], [8.565, 3.163, 17.922], [3.821, 3.377, 21.185], [7.66, 1.862, 25.593], [0.661, 0.491, 24.125], [7.703, 0.602, 21.988], [7.662, 5.738, 24.122], [9.413, 7.146, 23.64], [5.909, 8.404, 25.221], [2.411, 9.875, 23.834], [3.244, 3.781, 14.898], [7.955, 8.213, 21.211], [10.487, 9.578, 15.963], [3.024, 8.206, 17.527], [2.982, 9.663, 13.836], [0.173, 8.074, 20.582], [0.877, 9.116, 18.336], [6.96, 10.307, 13.185], [7.54, 9.277, 18.363], [0.316, 2.616, 18.135], [4.315, 1.801, 16.973], [1.096, 5.626, 14.411], [8.43, 5.118, 15.059], [9.6, 1.388, 12.219], [3.906, 10.07, 18.295], [6.212, 2.134, 12.548], [4.024, 4.94, 19.254], [2.6, 7.574, 13.305], [5.906, 0.772, 19.978], [3.875, 6.269, 16.603], [8.336, 7.194, 14.7], [7.738, 9.27, 15.528], [3.104, 1.214, 14.962], [6.706, 4.014, 14.193], [0.728, 5.955, 21.992], [9.943, 3.913, 14.254], [6.327, 0.409, 16.788], [6.066, 2.906, 16.076], [7.439, 4.646, 19.044], [5.387, 7.178, 12.239]]}, "structure_after_r2SCAN": {"cell_angstrom": [10.5, 10.5, 31.0], "elements": "Si O Si O O O O O O Si O O O O Si Si O Si O Si O O O O Si O Si Si O O Si O O Si Si Si O O O Si O Si O O O Si Si Si Si O O O O O O O O O O O Si Si O O Si O O Si O O O O Hf O O O O O O O O O O O Hf Hf Hf O Hf O O O O O Hf Hf O O Hf O Hf O O O Hf O O O O Hf Hf O O Hf O O O O Hf Hf O O Hf Hf O O Hf O O Hf O O O Hf Hf O O O Hf O Hf O Hf O O O La Gd Gd O O La O La La O O O O O La O O O Gd O O Gd O Gd O O Gd La", "tags": "111010101100101011100001100001100000100110101101111001101110001000011100111121222112111212221112212122221211222122212111211211122111122112212222111111111111111111111111111111", "positions_angstrom": [[5.355, 6.777, 16.195], [10.186, 0.842, 9.935], [1.0, 7.063, 13.464], [9.895, 1.526, 6.277], [3.568, 2.553, 12.632], [2.95, 8.216, 5.554], [7.352, 8.143, 12.876], [3.954, 6.67, 8.979], [8.364, 2.919, 10.343], [8.888, 1.442, 10.659], [7.539, 0.433, 5.508], [5.524, 9.154, 5.479], [1.182, 2.541, 13.482], [8.316, 4.594, 7.92], [6.525, 9.59, 16.732], [4.426, 3.384, 8.802], [5.19, 4.661, 12.367], [6.94, 5.314, 8.578], [1.461, 2.186, 10.878], [0.412, 2.685, 6.82], [1.203, 8.597, 7.466], [1.874, 0.763, 8.444], [1.94, 2.366, 6.403], [9.261, 7.863, 16.867], [0.255, 6.449, 10.44], [10.326, 4.081, 6.255], [7.068, 9.426, 5.95], [8.041, 10.284, 8.549], [0.317, 2.795, 8.448], [5.621, 8.302, 10.102], [0.784, 1.494, 12.225], [9.375, 7.399, 7.5], [2.1, 6.208, 7.049], [9.219, 7.242, 5.882], [4.06, 9.236, 6.209], [2.875, 1.327, 7.254], [9.765, 5.186, 10.302], [3.12, 4.274, 8.474], [8.546, 5.795, 5.557], [8.426, 4.484, 10.877], [5.755, 6.491, 14.648], [1.636, 7.568, 6.276], [6.508, 6.168, 17.105], [5.764, 4.244, 8.449], [7.242, 5.381, 10.183], [4.929, 3.121, 11.911], [8.265, 1.59, 6.385], [5.136, 7.751, 8.694], [2.788, 2.59, 14.024], [4.605, 2.934, 10.336], [7.844, 0.192, 10.21], [0.289, 7.352, 5.35], [3.415, 0.221, 6.21], [0.408, 3.837, 16.094], [6.355, 6.754, 8.04], [9.588, 9.929, 8.214], [8.314, 4.509, 12.467], [1.312, 0.068, 12.617], [10.327, 7.972, 14.167], [7.849, 1.303, 7.964], [10.303, 8.498, 8.263], [2.657, 5.803, 8.523], [1.595, 5.984, 9.695], [7.112, 9.356, 7.582], [8.732, 4.411, 6.376], [4.313, 8.902, 7.76], [8.168, 8.371, 5.348], [0.945, 1.676, 9.417], [0.424, 6.654, 12.005], [10.358, 7.891, 9.767], [4.19, 2.051, 7.9], [7.878, 3.098, 5.884], [1.736, 7.508, 21.345], [8.933, 0.68, 19.91], [0.04, 3.228, 20.706], [2.48, 3.845, 17.734], [0.129, 4.632, 25.465], [0.188, 0.911, 21.854], [3.631, 4.632, 25.465], [0.13, 9.881, 25.465], [8.882, 2.223, 23.456], [3.595, 1.169, 21.772], [9.499, 1.156, 16.906], [7.13, 9.88, 25.464], [6.963, 10.201, 20.119], [1.806, 2.428, 21.391], [5.562, 7.391, 21.294], [3.632, 9.881, 25.465], [10.346, 7.361, 18.36], [5.381, 10.198, 23.645], [5.379, 2.225, 23.456], [8.882, 10.198, 23.644], [1.172, 6.601, 17.106], [5.266, 3.636, 19.283], [7.677, 2.092, 16.511], [1.88, 8.73, 25.036], [3.627, 7.44, 25.403], [2.04, 9.254, 15.715], [8.882, 3.481, 25.038], [7.317, 3.407, 20.947], [3.631, 6.066, 23.935], [7.133, 4.631, 25.466], [7.133, 7.439, 25.406], [3.632, 2.191, 25.412], [8.862, 7.046, 21.291], [1.88, 4.95, 23.647], [8.982, 6.239, 19.45], [2.103, 9.405, 20.831], [8.882, 4.945, 23.643], [5.381, 3.48, 25.038], [8.882, 8.73, 25.036], [1.76, 1.274, 19.693], [0.131, 7.439, 25.409], [3.632, 0.819, 23.94], [1.875, 7.476, 23.451], [3.588, 6.631, 21.71], [0.132, 2.19, 25.411], [4.96, 9.488, 13.017], [8.844, 2.207, 21.336], [1.962, 5.075, 16.067], [1.883, 2.228, 23.457], [8.194, 2.431, 14.69], [3.649, 10.518, 20.065], [1.881, 3.482, 25.04], [5.283, 8.479, 16.502], [1.891, 6.981, 19.477], [0.322, 10.261, 20.048], [5.382, 4.948, 23.647], [5.382, 7.474, 23.453], [5.39, 2.662, 21.037], [7.132, 6.132, 21.848], [5.059, 9.196, 20.57], [5.458, 6.432, 19.644], [7.132, 0.816, 23.938], [0.13, 6.068, 23.935], [8.351, 3.316, 17.968], [3.386, 3.611, 21.132], [7.131, 2.189, 25.407], [0.132, 0.818, 23.938], [7.149, 0.959, 21.811], [7.133, 6.065, 23.936], [8.884, 7.473, 23.453], [5.381, 8.731, 25.035], [1.882, 10.202, 23.648], [3.187, 3.838, 14.967], [7.447, 8.518, 21.051], [10.302, 9.709, 15.902], [2.849, 8.4, 17.393], [2.949, 9.743, 13.77], [-0.28, 8.417, 20.563], [0.627, 9.302, 18.261], [6.907, 10.382, 13.041], [7.081, 9.502, 18.256], [0.114, 2.814, 18.054], [4.17, 2.13, 16.978], [1.057, 5.638, 14.297], [8.351, 5.177, 15.0], [9.586, 1.536, 12.191], [3.58, 10.373, 18.129], [6.131, 2.234, 12.561], [3.51, 5.204, 19.362], [2.491, 7.653, 13.283], [5.444, 1.111, 19.785], [3.811, 6.361, 16.625], [8.207, 7.275, 14.773], [7.562, 9.449, 15.479], [3.118, 1.296, 14.941], [6.578, 4.146, 14.163], [0.182, 6.258, 21.867], [9.838, 3.958, 14.081], [6.113, 0.673, 16.601], [5.997, 3.224, 16.178], [7.088, 4.955, 18.798], [5.384, 7.224, 12.162]]}, "run_times": ["melt and quench of 2 cells with the learned potential PET-MAD, 64 runs (174 atoms): 2,532 to 4,941 s each on 4 vCPUs (AMD EPYC, Intel Xeon).", "r²SCAN relaxation in VASP, 127 runs (174 atoms): 2,236 to 8,205 s each on 16 vCPUs (AMD EPYC, Intel Xeon).", "HSE06 single point in VASP, 4 runs (174 atoms): 1,864 to 2,504 s each on 16 vCPUs (AMD EPYC, Intel Xeon)."]}